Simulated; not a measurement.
{"formula": "InSnCl3", "space_group": "R3c", "property": "effective masses", "method": {"name": "r²SCAN+rVV10 without spin–orbit coupling or phonons, as the bare bands' conductivity masses, averaged over each edge's carriers at 300 K", "program": "The DFT code and BoltzTraP2 26.3.1", "known_error": "We have no test on bands as narrow as its holes', whose masses depend strongly on the functional, and whose real carriers often hop as small polarons, while in our tests the electrons' masses of 12 semiconductors were 8% off HSE06's."}, "notes": ["A carrier's mass is the harmonic mean over directions.", "The distance to the next band is the least at one k-point, among the states within 0.1 eV of the edge.", "Spin–orbit coupling on its heavy atoms can change the masses markedly.", "Coordinates of k are in the reciprocal axes of the conventional cell.", "The remaining notes are on the crystal's structure and ground state.", "The gap of a halide in r²SCAN+rVV10 is typically 25 to 35% too narrow, by our tests."], "caution": "The crystal's structure or ground state is in some doubt; see the notes after the results.", "structure": {"cell": {"a": 8.131, "c": 15.473}, "sites": [["In", "6a", 0, 0, 0], ["Sn", "6a", 0, 0, 0.2543], ["Cl", "18b", 0.0949, 0.4057, 0.3153]], "relaxed_in": "r²SCAN+rVV10", "starting_structure": "a calculated one from the Alexandria database"}, "values": {"electron_mass_mₑ": 0.91, "electron_masses_by_direction_mₑ": {"in the ab plane": 0.89, "along c": 0.97}, "electron_density_of_states_mass_mₑ": 3.4, "effective_density_of_conduction_states_at_300_K_per_cm3": 1.6e+20, "conduction_bottom_at": "near k = (0, 0.58, 0.54)", "distance_to_the_next_conduction_band_eV": 0.0, "hole_mass_mₑ": 4.2, "hole_masses_by_direction_mₑ": {"in the ab plane": 3.4, "along c": 7.4}, "hole_density_of_states_mass_mₑ": 12, "effective_density_of_valence_states_at_300_K_per_cm3": 1.1e+21, "valence_top_at": "near k = (0, 0.33, 0.67)", "distance_to_the_next_valence_band_eV": 0.0}, "ground_state": {"method": "r²SCAN+rVV10", "program": "dft", "energy_above_hull_meV_per_atom": 56, "magnetic_order": "none"}, "notes_on_the_results": {"notes": ["The remaining notes are on the crystal's structure and ground state.", "The crystal's relaxation moved far from the starting structure.", "Another structure of this formula, one from the Materials Project in space group Fmm2, lies 9 meV per atom below the crystal."]}, "run_times": {"this_property": ["r²SCAN+rVV10 single point with band energies, 2 runs (10 atoms, 50 k-points): 7 s (bands at 1 k-point) and 18 s (bands at 26 k-points) on 4 vCPUs (Intel Xeon).", "r²SCAN+rVV10 single point with band energies, 5 runs (10 atoms, 50 k-points): from 5 s (bands at 119 k-points) to 33 s (bands at 320 k-points) on 16 vCPUs, summing to 1.9 min.", "BoltzTraP2, band interpolation and Boltzmann transport (10 atoms, 5 bands, 525 irreducible k-points): 11 s on 4 vCPUs (Intel Xeon).", "Together these used 34 vCPU-minutes."]}}